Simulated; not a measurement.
{"formula": "LaYPdZn", "space_group": "Amm2", "property": "Bader charges", "method": {"name": "r²SCAN, with Bader's analysis of the density", "program": "our DFT code", "known_error": "In our tests on over 100 crystals, our DFT code's and VASP's mean charges of an element differed by 0.01 e in the median, and by about 0.3 e at most, in perchlorates, where our DFT code's match a calculation with all the electrons."}, "notes": ["A Bader charge is not an oxidation state: in a salt it's usually smaller, and in an alloy it also counts how the atoms share the space.", "Our own script averages the atoms' charges, and gives any maximum of the density on a bond between two like atoms of a non-metal or metalloid to those atoms.", "Electrons between the atoms, as in an electride, count as an atom's unless the density has a maximum there."], "values": {"mean_charges_e": {"La": 1.24, "Y": 1.55, "Pd": -1.69, "Zn": -1.11}, "mean_basin_volumes_Å3": {"La": 24.8, "Y": 18.6, "Pd": 30.3, "Zn": 25.5}}, "structure": {"cell": {"a": 4.626, "b": 3.988, "c": 10.754}, "sites": [["La", "2a", 0, 0, 0], ["Y", "2b", 0.5, 0, 0.2802], ["Pd", "2a", 0, 0, 0.7168], ["Zn", "2b", 0.5, 0, 0.5728]], "relaxed_in": "r²SCAN", "starting_structure": "a calculated one from the Alexandria database"}, "ground_state": {"method": "r²SCAN", "program": "our DFT code", "energy_above_hull_meV_per_atom": 57, "magnetic_order": "none"}, "run_times": {"this_property": ["Our DFT code, r²SCAN single point with Bader charges (4 atoms, 2,058 k-points): 75 s on 4 vCPUs (AMD EPYC)."]}}